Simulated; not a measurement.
{"formula": "Zr2Pt4AlSi3", "space_group": "P-4m2", "property": "Bader charges", "method": {"name": "r²SCAN, with Bader's analysis of the density", "program": "our DFT code", "known_error": "In our tests on over 100 crystals, our DFT code's and VASP's mean charges of an element differed by 0.01 e in the median, and by about 0.3 e at most, in perchlorates, where our DFT code's match a calculation with all the electrons."}, "notes": ["Sites are numbered by element in the order of the structure's list, and are given only where an element's atoms differ by 0.05 e or more.", "A Bader charge is not an oxidation state: in a salt it's usually smaller, and in an alloy it also counts how the atoms share the space.", "Our own script averages the atoms' charges, and gives any maximum of the density on a bond between two like atoms of a non-metal or metalloid to those atoms.", "Electrons between the atoms, as in an electride, count as an atom's unless the density has a maximum there.", "The values leave out spin–orbit coupling."], "structure": {"cell": {"a": 3.896, "c": 10.752}, "sites": [["Zr", "2g", 0, 0.5, 0.226], ["Pt", "1a", 0, 0, 0], ["Pt", "1b", 0.5, 0.5, 0], ["Pt", "2g", 0, 0.5, 0.6427], ["Al", "1c", 0.5, 0.5, 0.5], ["Si", "1d", 0, 0, 0.5], ["Si", "2g", 0, 0.5, 0.8576]], "relaxed_in": "r²SCAN", "starting_structure": "a calculated one from the Alexandria database"}, "values": {"mean_charges_e": {"Zr": 1.76, "Pt": -1.96, "Al": 2.17, "Si": 0.72}, "charges_of_unlike_sites_e": {"Pt1": -1.25, "Pt2": -1.23, "Pt3": -2.68}, "mean_basin_volumes_Å3": {"Zr": 14.3, "Pt": 23.4, "Al": 5.2, "Si": 11.9}}, "ground_state": {"method": "r²SCAN", "program": "our DFT code", "energy_above_hull_meV_per_atom": 76, "magnetic_order": "none"}, "run_times": {"this_property": ["Our DFT code, r²SCAN single point with Bader charges (10 atoms, 588 k-points): 51 s on 4 vCPUs (Intel Xeon)."]}}